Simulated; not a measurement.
{"formula": "NiFe2O4", "space_group": "Imma", "property": "the electronic and static permittivities, Born charges and optical vibrations at Γ", "method": {"name": "the dielectric response, starting from the crystal as relaxed in r²SCAN0", "program": "our DFT code", "run_in": "r²SCAN, with HSE06's ε∞", "as_run": ["A magnet's response isn't set up here in r²SCAN0, so the crystal was relaxed again in r²SCAN. Its cell is then the same size, and its gap on the k-mesh is 0.68 eV."], "in_general": "Perturbation theory gives the electronic permittivity and, except in most magnets, the Born charges. Where it can't take the ground state's functional, another stands in. Harmonic vibrations give the ions' part. Against measurements, r²SCAN's electronic permittivity was typically 5% off (HSE06's 2%), at worst 31% high or 66% low, and the top frequency 3%. Across 120 crystals, r²SCAN's static permittivity was typically 4% off below 20, and 21% above. Our DFT code gives the electrons' response and force constants. A repeat uses VASP. Our own scripts take slopes where runs give only forces or Berry phases, impose symmetry and sum rules, find the modes, and apply Gonze and Lee's formulas.", "caveats": ["Our DFT code calculated the vibrations at Γ and the Born charges in r²SCAN, from the forces and the Berry phases with atoms moved, for the relaxed crystal, in its magnetic order. Perturbation theory here doesn't take that functional with spin, so the electronic permittivity is HSE06's, on the same structure. In our tests HSE06's electronic permittivity was 5% below the measured one in MnO, and 7 to 25% below PBEsol+U's in four oxides.", "The real crystal is a cubic inverse spinel, with Ni and Fe mixed on the octahedral sites. This is an ordered model of it, in Imma, whose a and b axes lie at 45° to the cube's."]}, "notes": ["Our DFT code calculated the vibrations at Γ and the Born charges in r²SCAN, from the forces and the Berry phases with atoms moved, for the relaxed crystal, in its magnetic order. Perturbation theory here doesn't take that functional with spin, so the electronic permittivity is HSE06's, on the same structure. In our tests HSE06's electronic permittivity was 5% below the measured one in MnO, and 7 to 25% below PBEsol+U's in four oxides."], "values": {"electronic_permittivity": "5.38 (in HSE06, on the structure from r²SCAN)", "static_permittivity": 15.6, "refractive_index": "2.319 (in HSE06, on the structure from r²SCAN)", "birefringence": "0.056 (in HSE06, on the structure from r²SCAN)", "lowest_optical_vibration_at_Γ_in_cm⁻¹": "136 (in r²SCAN)", "highest_vibration_at_Γ_without_the_longitudinal_shift_in_cm⁻¹": "674 (in r²SCAN)", "highest_vibration_at_Γ_with_the_longitudinal_shift_in_cm⁻¹": 704}, "structure": {"cell": {"a": 5.895, "b": 5.867, "c": 8.281}, "sites": [["Ni", "4a", 0, 0, 0], ["Fe", "4c", 0.25, 0.25, 0.25], ["Fe", "4e", 0, 0.25, 0.6208], ["O", "8h", 0, 0.0149, 0.2486], ["O", "8i", 0.2418, 0.25, 0.01]], "relaxed_in": "r²SCAN0", "starting_structure": "a calculated one from the Materials Project"}, "notes_on_the_results": {"notes": ["A magnet's response isn't set up here in r²SCAN0, so the crystal was relaxed again in r²SCAN. Its cell is then the same size, and its gap on the k-mesh is 0.68 eV.", "Electronic permittivity ε∞, with the ions held: 5.48 along a, 5.22 along b and 5.44 along c, with a mean of 5.38. Well below the gap and above the vibrations, the mean gives a refractive index of 2.319, and the birefringence is 0.056.", "Born charges in e, as means over directions: Ni +1.64 (principal values +1.24, +1.82 and +1.86), Fe1 +4.20 (principal values +3.63, +4.38 and +4.58), Fe2 +3.22, O1 −2.36 (principal values −3.17, −2.21 and −1.69), O2 −2.17 (principal values −3.15, −1.86 and −1.50).", "Static permittivity, with the ions free and the cell held: 19.9 along a, 12.8 along b and 14.0 along c, with a mean of 15.6. Of the 10.2 that the ions add to the mean, 2.44 comes from the vibration at 310 cm⁻¹ (kinetic energy 70% O and 20% Ni), 1.47 from that at 365 cm⁻¹ (69% O, 16% Fe and 15% Ni) and 1.20 from that at 364 cm⁻¹ (72% O and 23% Ni). The lowest vibration that adds 0.1 or more is at 140 cm⁻¹ (69% Fe and 25% Ni), and adds 0.84. The polar vibrations' mean frequency, weighted by what each adds and taken over inverse squares, is 254 cm⁻¹.", "Optical vibrations at Γ, without the longitudinal shift, run from 136 to 674 cm⁻¹, and number 39. The lowest one's kinetic energy is 84% Fe and 11% Ni, and the highest one's 100% O. With the field that a long polar wave brings, the highest frequency in any direction is 704 cm⁻¹, and that vibration's kinetic energy is 79% O and 19% Fe.", "For comparison, the crystal was relaxed again and calculated wholly in PBEsol, with a U of 3.5 eV on Fe and 6.2 eV on Ni. Its volume there is 1.3% larger. That gives a mean electronic permittivity of 6.88 and a static one of 15.7, with the lowest vibration at 139 cm⁻¹."]}, "run_times": {"this_calculation": ["Our DFT code, r²SCAN relaxation (14 atoms, 5×5×5 k-mesh, spin-polarised, 6 steps): 55 s on 16 vCPUs (Intel Xeon).", "Our DFT code, r²SCAN single point, 2 runs (14 atoms, spin-polarised): 23 s (300 k-points) and 32 s (384 k-points) on 16 vCPUs (Intel Xeon).", "Our DFT code, r²SCAN single point with band energies, 2 runs (14 atoms, 300 k-points, spin-polarised): 18 s (bands at 153 k-points) and 35 s (bands at 16 k-points) on 16 vCPUs.", "Our DFT code, r²SCAN finite-difference Γ-point phonons with their ground state (14 atoms, 180 k-points, spin-polarised): 8.4 min on 16 vCPUs (Intel Xeon).", "Our DFT code, r²SCAN single point with Berry-phase polarisation, 16 runs (14 atoms, 7×7×7 k-mesh, spin-polarised): 38 s to 3.8 min each on 16 vCPUs, summing to 34 min.", "Our DFT code, HSE06 single point (14 atoms, 4×4×4 k-mesh, spin-polarised): 68 s on 16 vCPUs (AMD EPYC).", "Our DFT code, HSE06 DFPT permittivity and Born charges with their ground state (14 atoms, 4×4×4 k-mesh, spin-polarised): 8.5 min on 32 vCPUs (Intel Xeon).", "Our DFT code, PBEsol+U single point, 2 runs (14 atoms, spin-polarised): 8 s (4×4×4 k-mesh) and 23 s (300 k-points) on 4 vCPUs (AMD EPYC).", "Our DFT code, PBEsol+U relaxation (14 atoms, 4×4×4 k-mesh, spin-polarised, 5 steps): 29 s on 4 vCPUs (AMD EPYC).", "Our DFT code, PBEsol+U single point with band energies (14 atoms, 300 k-points, bands at 93 k-points, spin-polarised): 15 s on 16 vCPUs (Intel Xeon).", "Our DFT code, PBEsol+U single point with band energies (14 atoms, 300 k-points, bands at 4 k-points, spin-polarised): 19 s on 4 vCPUs (AMD EPYC).", "Our DFT code, PBEsol+U DFPT Γ-point phonons, permittivity and Born charges with their ground state (14 atoms, 5×5×5 k-mesh, 6×6×6 k-mesh for the field's response in a reduced basis, spin-polarised): 8.4 min on 16 vCPUs (Intel Xeon).", "Together these used 19 vCPU-hours."]}}